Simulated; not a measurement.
{"conductor": "Mo (bcc)", "boundary": "Σ11 (332)[1-10] symmetric tilt boundary", "disorientation_deg": 50.5, "guest": "Cl", "series": ["The resistance that guests add to the Σ11 (332)[1-10] symmetric tilt boundary of Mo (bcc)", "The resistance that Cl adds to conductors' grain boundaries"], "method": "Landauer transmission at zero bias between two semi-infinite perfect crystals, from plane-wave PAW DFT in our DFT code, in r²SCAN, PBEsol and LAK (the meta-GGA of Lebeda, Aschebrock and Kümmel), all on one structure. The junction's potential comes from a slab of 73 atoms, with about 15 Å or more of each crystal, k-points that span 38 Å or more, a Gaussian smearing of 0.1 eV and no search for lower electronic states. Each crystal's potential comes from a bulk run of its own. The plane waves fade out smoothly around 450 eV in r²SCAN, 390 eV in PBEsol and 570 eV in LAK. The conductance per area, G, is averaged over the electrons' energies at 300 K, with the atoms at rest, and is summed over 1,308 inequivalent k-points in r²SCAN, which the program refined. With G₁ and G₂ the perfect crystals' ballistic conductances, the specific resistance is 1/G − (1/G₁ + 1/G₂)/2, a formula that takes the arriving electrons' directions to be randomised. 1 fΩ m² is 10⁻¹⁵ Ω m². Those sizes and methods are of the cell with 4.3 guests per nm². The clean boundary has the same cutoffs, in its own repeat.", "structure_found_by": "The clean boundary is flat, ordered and at 0 K. 5,443 trials on interatomic potentials, ranked by the learned potential PET-MAD, proposed its forms. r²SCAN relaxed the best in a periodic bicrystal, whose boundaries are about 13 Å apart, and this is the lowest that ended soundly, or the simplest that ties with it. It was then set between two perfect crystals at r²SCAN's lattice, which were held at the offset of that bicrystal's grains, and r²SCAN relaxed the 19 Å between them again, in a slab with about 7 Å or more of each. At 1.07 guests per nm², a learned potential proposed the guest's sites, r²SCAN relaxed 6 of them, and the lowest sound one was taken. Each denser cell starts from that site in a smaller repeat, with no new search, so it needn't be the lowest form at its coverage, and whether it would form wasn't calculated. Every cell was relaxed as a bicrystal with guests at one of its two boundaries, whose grains could part and slide, and then between perfect crystals as the clean one was. The guests are an ordered array, and not a random one. The dilute guest had no moment over 0.1 μB, so no cell has spin.", "tests": "On 15 ordered grain boundaries in 11 conductors, 25 Å of each crystal in the slab changed the resistance by at most 0.5%. Relaxing a region about 10 Å thicker around each of those boundaries changed its resistance by at most 2%. As a second code, SIESTA with TBtrans repeated 200 of our smaller ordered boundaries in PBEsol, on the same structures and by the same formula. Of those, 95 had a guest, and 183 were drawn at random. It gave no result on 2 more. Our DFT code's whole resistance differed from SIESTA's by a median 1.3%, and by at most 20%. In seven null tests, in which the guest was the host's own atom in a shaken supercell, the resistance came within 1.5% of the clean boundary's, and our margin for a real change is twice that. Without the refined run, what the guests add in the main method moved by a median 0.2% of the clean boundary's resistance, and by at most 3%, in 51 cells of 19 cases. A null test at copper's coherent twin was then 3.6% off, so without that run the margin is 7% at a boundary that reflects under a tenth.", "lab_check": "We found no usable measurement of what a known amount of an impurity adds to a boundary's resistance. On elemental metals' clean boundaries this method missed its lab check, as in earlier studies, since real polycrystals resisted up to several times as much.", "the_dilute_site": {"about": "In r²SCAN, PBEsol and RPBE, on r²SCAN's structures, scaled to each method's lattice, at a fixed length and at 0 K. A negative energy favours the boundary over the guest's lowest site in the bulk. In 20 tests, twice the area moved such an energy by about 0.04 eV on average (3 to 6% of the mean size), and by 0.2 eV at most. The lab check above isn't of these energies.", "sort": "an added atom", "distance_from_the_boundary's_plane_A": 0.65, "segregation_energy_eV": {"r²SCAN": -1.83, "PBEsol": -1.56, "RPBE": -1.46}}, "by_coverage": [{"guests_per_nm2": 1.07, "guests'_spacing_along_their_rows_and_between_those_A": [10.3, 9.0], "doubts": ["Some of these results are doubtful; see the notes after them."], "results": {"r²SCAN": {"specific_resistance_fOhm_m2": 0.913, "conductance_per_fOhm_m2": 0.5733, "perfect_crystal's_ballistic_conductance_per_fOhm_m2": 1.2, "percent_of_channels_reflected": 52.4, "program's_estimate_of_the_k_sum's_error_in_the_conductance_percent": 0.7}, "PBEsol": {"specific_resistance_fOhm_m2": 0.876, "conductance_per_fOhm_m2": 0.5959, "perfect_crystal's_ballistic_conductance_per_fOhm_m2": 1.25, "percent_of_channels_reflected": 52.2, "program's_estimate_of_the_k_sum's_error_in_the_conductance_percent": 0.9}, "LAK": {"specific_resistance_fOhm_m2": 0.959, "conductance_per_fOhm_m2": 0.5484, "perfect_crystal's_ballistic_conductance_per_fOhm_m2": 1.16, "percent_of_channels_reflected": 52.6, "program's_estimate_of_the_k_sum's_error_in_the_conductance_percent": 0.8}}, "clean_boundary's_specific_resistance_fOhm_m2": {"r²SCAN": 0.914, "PBEsol": 0.886, "LAK": 0.957}, "added_resistance_fOhm_m2": {"r²SCAN": -0.001, "PBEsol": -0.009, "LAK": 0.002}, "added_as_percent_of_the_clean": {"r²SCAN": 0, "PBEsol": -1, "LAK": 0}, "agreement": "The change is within our margin of 3% in every method.", "in_r²SCAN": {"guest's_neighbours_within_1.25_times_its_shortest_bonds_A": {"Mo": [2.29, 2.3, 2.3, 2.63, 2.64, 2.66, 2.66]}, "widening_over_the_clean_boundary_A": 0.11, "grains'_slide_from_the_start_A": 0.1, "largest_change_in_a_distance_under_3.5_A_from_the_start_A": 0.07, "guest's_Bader_charge_e": -0.94}, "notes_on_the_results": {"doubts": ["In r²SCAN and PBEsol and LAK this cell or the clean one lacks the second, refined self-consistent run, so their difference is less sure.", "In the transmission's longer slab r²SCAN leaves a force of 0.13 eV/Å on a relaxed atom."]}}, {"guests_per_nm2": 4.3, "guests'_spacing_along_their_rows_and_between_those_A": [4.5, 5.2], "doubts": ["Some of these results are doubtful; see the notes after them."], "results": {"r²SCAN": {"specific_resistance_fOhm_m2": 1.02, "conductance_per_fOhm_m2": 0.5418, "perfect_crystal's_ballistic_conductance_per_fOhm_m2": 1.2, "percent_of_channels_reflected": 55.0, "program's_estimate_of_the_k_sum's_error_in_the_conductance_percent": 0.8}, "PBEsol": {"specific_resistance_fOhm_m2": 0.956, "conductance_per_fOhm_m2": 0.5685, "perfect_crystal's_ballistic_conductance_per_fOhm_m2": 1.25, "percent_of_channels_reflected": 54.3, "program's_estimate_of_the_k_sum's_error_in_the_conductance_percent": 0.8}, "LAK": {"specific_resistance_fOhm_m2": 1.08, "conductance_per_fOhm_m2": 0.5138, "perfect_crystal's_ballistic_conductance_per_fOhm_m2": 1.16, "percent_of_channels_reflected": 55.6, "program's_estimate_of_the_k_sum's_error_in_the_conductance_percent": 0.7}}, "clean_boundary's_specific_resistance_fOhm_m2": {"r²SCAN": 0.914, "PBEsol": 0.886, "LAK": 0.957}, "added_resistance_fOhm_m2": {"r²SCAN": 0.101, "PBEsol": 0.07, "LAK": 0.124}, "added_as_percent_of_the_clean": {"r²SCAN": 11, "PBEsol": 8, "LAK": 13}, "agreement": "All 3 methods with a value have it raise the resistance, by 8% to 13%.", "in_r²SCAN": {"guest's_neighbours_within_1.25_times_its_shortest_bonds_A": {"Mo": [2.24, 2.31, 2.31, 2.52, 2.53, 2.76, 2.84, 2.84]}, "widening_over_the_clean_boundary_A": 0.35, "grains'_slide_from_the_start_A": 0.23, "largest_change_in_a_distance_under_3.5_A_from_the_start_A": 0.25, "guest's_Bader_charge_e": -0.94}, "notes_on_the_results": {"doubts": ["In r²SCAN and PBEsol and LAK this cell or the clean one lacks the second, refined self-consistent run, so their difference is less sure.", "In the transmission's longer slab r²SCAN leaves a force of 0.12 eV/Å on a relaxed atom."]}}], "the_boundary": {"about": "In r²SCAN, for the clean boundary in the periodic bicrystal. A bond joins atoms within 3.8 Å. An atom is disturbed if its neighbours lie, as a root mean square, over a tenth of the shortest bond from their places in either grain.", "lattice_constants_A": [3.151, 3.151, 3.151], "energy_J_m2": 1.934, "excess_volume_A3_per_A2": 0.22, "repeat's_area_A2": 23.3, "the_boundary's_plane_is": "a glide plane", "disturbed_atoms_per_nm2": 25.8, "net_bonds_missing_per_nm2": 0.0, "shortest_distances_A": {"bicrystal": {"Mo–Mo": 2.53}, "bulk": {"Mo–Mo": 2.73}}}, "structure_at_4.3_guests_per_nm2": {"guest's_place_among_the_atoms_between_counted_from_0": 16, "repeat_in_the_plane_A": [[4.4559, 0.0, 0.0], [0.0, 5.225, 0.0]], "lower_crystal": {"fills_the_heights_below_A": 3.472, "vectors_A": [[-4.4559, 0.0, 0.0], [0.0, -5.225, 0.0], [2.2279, -1.425, 0.6717]], "atoms_A": [["Mo", 2.229, 3.934, 6.495]]}, "atoms_between_A": [["Mo", 2.229, 4.407, 3.812], ["Mo", 0.001, 2.989, 4.489], ["Mo", 2.229, 1.566, 5.146], ["Mo", 0.002, 0.144, 5.825], ["Mo", 2.229, 3.945, 6.496], ["Mo", 0.001, 2.515, 7.157], ["Mo", 2.229, 1.097, 7.845], ["Mo", 0.003, 4.898, 8.509], ["Mo", 2.232, 3.473, 9.16], ["Mo", 0.002, 2.05, 9.853], ["Mo", 2.231, 0.595, 10.537], ["Mo", -0.004, 4.428, 11.202], ["Mo", 2.241, 3.058, 11.815], ["Mo", -0.001, 1.461, 12.437], ["Mo", 2.288, 4.967, 13.843], ["Mo", -0.001, 3.827, 13.84], ["Cl", 2.036, 1.964, 13.839], ["Mo", -0.005, 1.466, 15.242], ["Mo", 2.238, 3.055, 15.866], ["Mo", -0.006, 4.431, 16.476], ["Mo", 2.229, 0.597, 17.144], ["Mo", 0.001, 2.054, 17.83], ["Mo", 2.229, 3.477, 18.521], ["Mo", 0.001, 4.903, 19.175], ["Mo", 2.228, 1.102, 19.834], ["Mo", 0.0, 2.519, 20.522], ["Mo", 2.228, 3.946, 21.185], ["Mo", 0.001, 0.152, 21.846], ["Mo", 2.228, 1.566, 22.528]], "upper_crystal": {"fills_the_heights_above_A": 22.864, "vectors_A": [[4.4559, 0.0, 0.0], [0.0, 5.225, 0.0], [-2.2279, 1.425, 0.6717]], "atoms_A": [["Mo", 2.229, 1.096, 19.842]]}}, "run_times": ["r²SCAN relaxation between two leads, in our DFT code, 2 runs (48 to 49 atoms): 47 to 562 s each on 16 vCPUs (AMD EPYC, Intel Xeon).", "r²SCAN relaxation of a bicrystal and its third vector, in our DFT code, 2 runs (152 to 153 atoms): 144 to 1,176 s each on 32 vCPUs (AMD EPYC 9755, Intel Xeon).", "r²SCAN relaxation between two leads, in our DFT code (189 atoms): 36 s on one H100.", "r²SCAN transmission in our DFT code (285 atoms): 620 s on one H100.", "PBEsol transmission in our DFT code (285 atoms): 526 s on one H100.", "LAK transmission in our DFT code, in which at least one calculation stopped for want of memory (285 atoms): 675 s on 32 vCPUs (AMD EPYC).", "LAK transmission in our DFT code (285 atoms): 660 s on one H100.", "r²SCAN transmission in our DFT code, 2 runs (72 to 73 atoms): 1,141 to 1,410 s each on 16 vCPUs (AMD EPYC 9R45, Intel Xeon 6975P-C).", "PBEsol transmission in our DFT code, 2 runs (72 to 73 atoms): 1,325 to 2,133 s each on 16 vCPUs (Intel Xeon, Intel Xeon 6975P-C).", "LAK transmission in our DFT code, 2 runs (72 to 73 atoms): 717 to 1,526 s each on 16 vCPUs (AMD EPYC).", "r²SCAN relaxation of a bicrystal and its third vector, in our DFT code, 2 runs (38 to 39 atoms): 36 to 88 s each on 16 vCPUs (AMD EPYC)."]}